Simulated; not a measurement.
{"formula": "RbAg2SbS4", "space_group": "P3_221", "property": "each d shell's own U and V, and the gap and moments with them", "method": {"name": "linear response for U and V, starting from the crystal as relaxed in r²SCAN+rVV10", "program": "dft", "settings": {"element": "Ag"}, "run_in": "PBEsol+U+V", "as_run": ["Linear response in the DFT code, in PBEsol, gives this crystal no U. Ag has a full d shell, with every orbital at least 97% filled, and a full shell barely responds to a shift of its levels, so that a U from it would mean nothing."], "in_general": "U, the repulsion within a d shell, and V, that with the ligands' p shells, come from their occupations' response to shifted levels, self-consistently in PBEsol, on the ground state's structure and magnetic order. A U belongs to its functional and orbitals, here the 2+ ions'. Gaps missed measured ones by 0.7 eV on average. A 3d oxide's valence top can be falsely O p, as in LiCoO₂. The DFT code calculates the states, their responses and each U and V. Our own scripts take means, gaps and orbitals' shares from its outputs, and the middle of any V that it gives only as a range."}, "values": {"mean_U_by_linear_response_in_eV": null, "mean_V_to_the_ligands_by_linear_response_in_eV": null, "band_gap_by_PBEsol+U+V_in_eV": null, "largest_moment_of_an_atom_by_PBEsol+U+V_in_μB": null, "d_share_of_the_valence-band_top_by_PBEsol+U+V_in_%": null}, "structure": {"cell": {"a": 6.617, "c": 16.616}, "sites": [["Rb", "3a", 0.4462, 0, "2/3"], ["Ag", "6c", 0.0952, 0.3912, 0.5719], ["Sb", "3b", 0.2795, 0, "1/6"], ["S", "6c", 0.0189, 0.4969, 0.948], ["S", "6c", 0.0948, 0.7605, 0.5071]], "relaxed_in": "r²SCAN+rVV10", "starting_structure": "a measured one from the Crystallography Open Database"}, "notes_on_the_results": {"notes": ["Linear response in the DFT code, in PBEsol, gives this crystal no U. Ag has a full d shell, with every orbital at least 97% filled, and a full shell barely responds to a shift of its levels, so that a U from it would mean nothing."]}, "run_times": {"this_calculation": ["PBEsol+U+V ground state (24 atoms, 4 k-points): 2 s on 32 vCPUs (AMD EPYC)."]}}